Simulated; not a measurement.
{"formula": "Y3Mg2Rh3Zn", "space_group": "Amm2", "property": "relaxed structure and formation energy", "method": {"name": "r²SCAN", "program": "dft", "known_error": "On alloys and other crystals with few anions or none in our tests, it missed measured formation enthalpies by 0.05 eV per atom and volumes by 1.5% on average. Its competing phases and elements may have used any of our builds. Put on one zero, their energies agreed within 0.13 meV per atom in nine of ten, but about one magnetic run in fifty ended in another state."}, "notes": ["A learned potential took the relaxation's first steps, and DFT finished it. No distortion of lower symmetry was looked for, except any that an order of spins or orbitals brings, so the crystal may be unstable against one.", "The hull is built from a list of measured and predicted phases of these elements, in the same method. Most of those were relaxed by a learned potential and then loosely by DFT, which in a few left the potential's cell as it was.", "In our tests the cohesive energies of 22 transition metals missed by 0.4 eV per atom on average, and a compound carries its elements' errors in proportion.", "The states at the Fermi level are averaged over about 0.1 eV.", "A label such as Y1 counts that element's sites, in the structure's order.", "The formation energy is relative to hcp Y (ferromagnetic in r²SCAN, unlike the real metal; the moments lower that metal by about 40 meV per Y atom), hcp Mg, fcc Rh and hcp Zn.", "Our list of phases has no other structure of this formula, so none was compared."], "values": {"formation_energy_eV_per_atom": -0.686, "energy_above_hull_meV_per_atom": 8, "cohesive_energy_eV_per_atom": 4.42, "band_gap_eV": 0.0, "states_at_fermi_level_per_eV_per_atom": 0.49, "unenhanced_sommerfeld_coefficient_mJ_per_K2_per_mol_of_atoms": 1.16, "density_g_per_cm3": 6.38, "volume_Å3_per_atom": 19.93, "magnetic_order": "none", "dimensions_of_bonding": 3, "is_polar": true, "nearest_neighbours_Å": {"Rh–Zn": 2.6, "Mg–Rh": 2.67, "Y–Rh": 2.88}, "neighbours": {"Y1": "5 Rh (4 at 2.93 and 1 at 3.16 Å), 2 Zn at 3.10 Å, 4 Mg at 3.32 Å and 2 Y at 3.63 Å", "Y2": "5 Rh (1 at 2.88, 2 at 2.92 and 2 at 3.00 Å), 2 Zn at 3.21 Å, 4 Mg (2 at 3.24 and 2 at 3.27 Å) and 1 Y at 3.63 Å", "Mg": "4 Rh (2 at 2.67, 1 at 2.79 and 1 at 2.81 Å), 1 Mg at 2.99 Å, 1 Zn at 3.04 Å and 6 Y (2 at 3.24, 2 at 3.27 and 2 at 3.32 Å)", "Rh1": "2 Zn at 2.60 Å, 4 Mg at 2.67 Å and 3 Y (2 at 2.88 and 1 at 3.16 Å)", "Rh2": "1 Zn at 2.78 Å, 2 Mg at 2.79 and 2.81 Å and 6 Y (2 at 2.92, 2 at 2.93 and 2 at 3.00 Å)", "Zn": "4 Rh (2 at 2.60 and 2 at 2.78 Å), 2 Mg at 3.04 Å and 6 Y (2 at 3.10 and 4 at 3.21 Å)"}, "shortest_distances_of_other_pairs_Å": {"Rh–Rh": 3.98, "Zn–Zn": 3.98}, "lowest_mixture_of_other_formulas": [{"formula": "YMgRh", "space_group": "Pnma", "share_of_atoms": 0.667, "formation_energy_eV_per_atom": -0.664, "structure_is_by_analogy": true}, {"formula": "YRhZn", "space_group": "Pnma", "share_of_atoms": 0.333, "formation_energy_eV_per_atom": -0.753, "structure_is_from": "the Materials Project"}], "energy_above_that_mixture_meV_per_atom": 8}, "structure": {"cell": {"a": 3.981, "b": 12.5, "c": 7.21}, "sites": [["Y", "2a", 0, 0, 0], ["Y", "4d", 0, 0.2008, 0.3645], ["Mg", "4e", 0.5, 0.1198, 0.6953], ["Rh", "2a", 0, 0, 0.561], ["Rh", "4e", 0.5, 0.1666, 0.0735], ["Zn", "2b", 0.5, 0, 0.329]], "relaxed_in": "r²SCAN", "before_relaxation": {"source": "a calculated one from the Open Quantum Materials Database", "space_group": "Amm2", "cell": {"a": 4.012, "b": 12.563, "c": 7.232}, "sites": [["Y", "2a", 0, 0, 0], ["Y", "4d", 0, 0.2008, 0.3684], ["Mg", "4e", 0.5, 0.1208, 0.6983], ["Rh", "2a", 0, 0, 0.5681], ["Rh", "4e", 0.5, 0.1667, 0.0764], ["Zn", "2b", 0.5, 0, 0.3309]]}}, "notes_on_the_results": {"notes": ["No lower state came from starting with parallel or opposed spins."]}, "run_times": {"relaxation_and_ground_state": ["The learned potential PET-MAD, first guess at the structure, which DFT may not use (9 atoms): 14 s on 4 vCPUs (AMD EPYC).", "r²SCAN single point, 10 runs (9 atoms): from 14 s (180 k-points, light settings) to 34 s (180 k-points, spin-polarised, light settings) on 4 vCPUs (AMD EPYC), summing to 3.7 min.", "r²SCAN single point, 4 runs (18 atoms, spin-polarised, light settings): from 16 s (90 k-points) to 23 s (120 k-points) on 16 vCPUs, summing to 76 s.", "r²SCAN relaxation (9 atoms, 224 k-points, 5 steps): 12 s on 16 vCPUs (AMD EPYC).", "r²SCAN single point with band energies (9 atoms, 240 k-points, bands at 198 k-points): 12 s on 16 vCPUs (AMD EPYC).", "Together these used 43 vCPU-minutes."]}}